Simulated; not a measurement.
{"step": "C2H2* → CHC* + H*", "face": "ScSi(010)", "about": "Part of a network of reactions for the thermal atomic layer deposition of ScSi on itself. The slab was cut from the crystal at rev-vdW-DF2's lattice (a = 3.975, b = 9.870, c = 3.658 Å), and is 7.6 Å thick, with its lowest 50% of atoms held and Sc and Si outermost. In rev-vdW-DF2 it had the lowest surface energy of 26 endings of 9 low-index faces that aren't polar, each in its smallest cell, at chemical potentials midway between those of the film's equilibria with its two neighbouring solids. In rev-vdW-DF2's tests of this slab with Cl, CO and an adatom, a finer k-mesh than the energies' moved an energy of adsorption by up to 0.01 eV (0.6%), a wider cell (where the site was the same) by 0.007 eV (0.3%), and more held layers by 0.02 eV (1.1%), where the percentages are of those energies' mean size. Its low work function can bring the program's warning of density in the vacuum, but 7.5 Å more vacuum moved the energies of HN(CH₃)₂, CH₃ and Br by at most 0.001 eV (0.1% of their binding).", "method": "Plane-wave PAW DFT in our DFT code. rev-vdW-DF2 made the structures and vibrations, from starts that learned potentials proposed, and r²SCAN+rVV10, optB88-vdW and RPBE are single points on those structures. optB88-vdW is close kin to rev-vdW-DF2, so their agreement shows little, and RPBE has no dispersion, so it binds large fragments too weakly. A star marks what is adsorbed. Each fragment is alone in its cell on a clean face, where a film that grows is crowded and rough. Energies are electronic, with no zero-point energy unless they say so. The slab is Sc32Si32, with its lowest 32 atoms held, in a cell of 1.16 nm² by 25 Å, with a dipole correction. Its k-mesh is 2×2 shifted for structures and 3×3 for energies, which are extrapolated from a Gaussian smearing of 0.2 eV. Each energy had a search for lower electronic states. rev-vdW-DF2's also tested for a magnet, and the other methods have spin only where it found one. Wavenumbers are with the slab held still, so by the reduced mass the stretch of a bond to one of its atoms is too low, by up to about half where that atom is much the lighter. Reactants and products are each at their lowest found, and apart, from runs that aren't among those timed here. Free molecules and solids were relaxed in rev-vdW-DF2 too, in cells and meshes of their own, and each method has one cutoff for them and the slab. Atoms count as bonded within 1.22 times the sum of their covalent radii plus 0.1 Å, and hollows of different stacking aren't told apart.", "search": "The learned potential PET-MAD began 18 scans and 40 guesses with the bonds half made, and refined the lowest, which it also tried at 24 other places. Another learned potential climbed from 32 copies of the lowest tops. DFT tried 2 of the lowest paths, and a lower one may exist. Moves between sites and conformers are taken to be faster than the step. One calculator jumped between all these structures, which is the likely cause of any warning on its trajectory's energy.", "known_errors": ["Against 15 barriers of small molecules on Ru, Rh, Ir and NiAl, derived from measurements (three are those of functionals that match molecular beams, one of them RPBE), the mean absolute error was 0.41 eV (46% of the mean size) in rev-vdW-DF2, 0.50 (55%) in r²SCAN+rVV10, 0.35 (39%) in optB88-vdW and 0.16 (18%) in RPBE. On average rev-vdW-DF2 put the 7 from the gas 0.56 eV (77%) too low, the 5 splittings on the surface 0.29 eV (31%) too low and the 3 recombinations 0.28 eV (22%) too high. In rev-vdW-DF2, 29 differences between them of over 0.2 eV (0.87 on average) were 58% off, and 86% had the right sign. So rev-vdW-DF2 missed our pass mark (0.2 eV and 25%, with differences under 50% off and 85% right in sign). RPBE met it. Trends between faces are barely tested. No measured case had a halogen, a precursor or a large ligand, or was on Mo or a silicide.", "A random 162 steps were searched again on PET-MAD alone, about three times as hard and from another seed. In rev-vdW-DF2 its top was over 0.1 eV lower (about 14% of a typical barrier) in 24, and that much higher in 11. Only 10 of the lower ones were converged saddles that lead to the products, and those were at most 0.5 eV lower.", "As a test of the program alone, VASP made r²SCAN+rVV10 single points on the same structures for 1099 steps of smaller fragments without spin. Its barriers differed from our DFT code's by a mean 0.004 eV (0.6% of their mean size), and by at most 0.03."], "outcome": "The top is a saddle that was converged on DFT's forces, with a negative curvature along its mode. DFT relaxations from its two sides gave the structures before and after it. Those could stop at 0.05 eV/Å, so either may be a shelf and no true minimum.", "top_above_the_reactants_eV": {"rev-vdW-DF2": 0.97, "r²SCAN+rVV10": 1.0, "optB88-vdW": 0.9, "RPBE": 0.95, "range": "0.10 eV, 10% of their mean size (0.10 eV without RPBE)"}, "top_above_the_free_molecule_eV": {"rev-vdW-DF2": -1.13, "r²SCAN+rVV10": -1.21, "optB88-vdW": -1.15, "RPBE": -0.45, "range": "0.76 eV, 77% of their mean size (0.08 eV without RPBE)", "signs": "agree"}, "reaction_energy_eV": {"rev-vdW-DF2": 0.19, "r²SCAN+rVV10": 0.16, "optB88-vdW": 0.07, "RPBE": 0.09, "range": "0.12 eV, 94% of their mean size (0.12 eV without RPBE)", "signs": "agree"}, "rates": {"about": "By transition-state theory, at kT/h over the highest in free energy of the top and the two sides, with no tunnelling, diffusion or count of equivalent paths. Where two fragments meet, a constant is per site, and is to be multiplied by both coverages. The adsorbate's atoms vibrate harmonically on a rigid slab, with imaginary modes and those under 50 cm⁻¹ raised to that, which understates the entropy of what is loosely bound.", "°C": [200, 300, 400], "forward": {"rev-vdW-DF2_zero_point_change_to_the_top_eV": -0.2, "rev-vdW-DF2_prefactor_over_the_top_at_300_°C_per_s": "2.8e+13", "log10_rate_constant_per_s": {"rev-vdW-DF2": [5.2, 6.7, 7.8], "r²SCAN+rVV10": [4.9, 6.5, 7.6], "optB88-vdW": [5.9, 7.3, 8.3], "RPBE": [5.4, 6.9, 8.0], "range": [1.0, 0.8, 0.7], "range_without_RPBE": [1.0, 0.8, 0.7]}}, "backward": {"rev-vdW-DF2_zero_point_change_to_the_top_eV": -0.02, "rev-vdW-DF2_prefactor_over_the_top_at_300_°C_per_s": "6.9e+12", "log10_rate_constant_per_s": {"rev-vdW-DF2": [4.8, 6.2, 7.2], "r²SCAN+rVV10": [4.1, 5.7, 6.8], "optB88-vdW": [4.3, 5.8, 6.9], "RPBE": [4.0, 5.5, 6.6], "range": [0.8, 0.7, 0.6], "range_without_RPBE": [0.7, 0.5, 0.4]}}, "from_the_gas": {"about": "Of an ideal gas that is trapped at every collision, and then either leaves or takes this step, on 15 sites a nm².", "collisions_per_site_and_s_at_10_Pa": [16000.0, 14000.0, 13000.0], "log10_chance_per_collision": {"rev-vdW-DF2": [0.0, 0.0, 0.0], "r²SCAN+rVV10": [0.0, 0.0, 0.0], "optB88-vdW": [0.0, 0.0, 0.0], "RPBE": [0.0, 0.0, 0.0], "range": [0.0, 0.0, 0.0], "range_without_RPBE": [0.0, 0.0, 0.0]}}}, "in_rev-vdW-DF2": {"apart": {"C2H2*": "C to 2 Sc and 1 Si (×2)", "CHC*": "C to 3 Sc and 1 Si; C to 2 Sc", "H*": "H to 2 Sc"}, "along_the_path": {"before": {"eV_against_the_top_on_the_structures_mesh": -0.74, "parting_C1–H2_Å": 1.13, "bonded": "C to 2 Sc and 1 Si; H to 1 Sc; C to 2 Sc"}, "top": {"eV_against_the_top_on_the_structures_mesh": 0.0, "parting_C1–H2_Å": 1.7, "bonded": "C to 3 Sc and 1 Si; H to 2 Sc; C to 2 Sc"}, "after": {"eV_against_the_top_on_the_structures_mesh": -0.23, "parting_C1–H2_Å": 2.48, "bonded": "C to 3 Sc and 1 Si; H to 2 Sc; C to 2 Sc"}}, "at_the_top": {"bonds_to_the_slab_Å": {"C1–Si(s)": [1.87], "C1–Sc(s)": [2.43, 2.49, 2.66], "H2–Sc(s)": [2.04, 2.21], "C3–Sc(s)": [2.23, 2.56]}, "own_bonds_Å": {"C1–C3": 1.38, "C3–H4": 1.1}, "bader_charge_e": -2.18, "bader_charges_e": {"C1": -1.2, "H2": -0.4, "C3": -0.58, "H4": 0.01}, "work_function_eV": {"clean": 2.93, "with_it": 3.26}, "d_band_centre_of_the_bonded_atoms_when_clean_eV": 1.38, "largest_move_of_a_slab_atom_Å": 0.47, "wavenumbers_cm-1": "809i 175 194 334 419 509 606 749 925 1044 1258 2960", "structure_Å": "C1 0.00 0.00 0.96; H2 -1.01 1.30 1.37; C3 1.06 -0.43 1.74; H4 0.91 -0.77 2.78; Si(s) 0.11 0.31 -0.89; Sc(s) -2.34 0.31 0.16; Sc(s) 2.54 0.22 0.22; Sc(s) 0.32 -2.25 0.11; Sc(s) -0.16 2.87 0.06"}}, "notes": ["No barrier was sought between the gas and its adsorbed state."], "run_times": ["a search for a fragment's poses with the learned potential PET-MAD (68 atoms): 271 s on 16 vCPUs (Intel Xeon).", "a search for a step's saddles with the learned potential PET-MAD (68 atoms): 383 s on 16 vCPUs (AMD EPYC).", "rev-vdW-DF2 search for a saddle and its ends in our DFT code, with the learned potential PET-MAD choosing the steps (68 atoms): 474 s on 16 vCPUs (AMD EPYC).", "rev-vdW-DF2 relaxation of a slab in our DFT code (64 atoms): 66 s on 16 vCPUs (Intel Xeon).", "rev-vdW-DF2 single point on a slab in our DFT code, with a search for lower electronic states, 3 runs (64 to 68 atoms): 26 to 242 s each on 16 vCPUs (AMD EPYC, Intel Xeon).", "r²SCAN+rVV10 single point on a slab in our DFT code, with a search for lower electronic states, 2 runs (64 to 68 atoms): 99 to 310 s each on 16 vCPUs (AMD EPYC).", "optB88-vdW single point on a slab in our DFT code, with a search for lower electronic states, 2 runs (64 to 68 atoms): 34 to 43 s each on 16 vCPUs (AMD EPYC).", "RPBE single point on a slab in our DFT code, with a search for lower electronic states, 2 runs (64 to 68 atoms): 48 to 97 s each on 16 vCPUs (Intel Xeon).", "searches for saddles and their ends with a learned potential, and not DFT (68 atoms): 12 s on one shared H100.", "rev-vdW-DF2 force constants of an adsorbate by finite differences in our DFT code (68 atoms): 285 s on 16 vCPUs (AMD EPYC)."]}